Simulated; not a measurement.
{"formula": "C16H17ClO6", "space_group": "C2", "property": "electric field gradients and quadrupole couplings", "method": {"name": "r²SCAN+rVV10", "program": "dft", "known_error": "In our tests on 74 crystals, 83 quadrupole couplings of various elements lay typically 10% from the measured ones, and within 25% four times in five, though small ones can be far off."}, "notes": ["The gradients are for atoms at rest. Vzz is the tensor's principal value of largest size. A coupling is the size of eQVzz/h, for the isotope's tabulated quadrupole moment Q (Stone, IAEA, INDC(NDS)-0833, 2021). A site's number counts its element's sites in the structure's order.", "Our tests had no ²H. Where water or a CH₃, NH₃ or NH₄ group turns, a measured coupling is an average, and can be far smaller.", "The remaining notes are on the crystal's structure and ground state.", "In a crystal of molecules, the gap in r²SCAN+rVV10 was typically 35 to 45% narrower than by G₀W₀ in our tests."], "caution": "Some of these results are doubtful; see the notes after them.", "values": {"sites": {"C1": {"Vzz_1e21_V_per_m2": 4.67, "asymmetry": 0.31}, "C2": {"Vzz_1e21_V_per_m2": 2.9, "asymmetry": 0.29}, "C3": {"Vzz_1e21_V_per_m2": -3.84, "asymmetry": 0.93}, "C4": {"Vzz_1e21_V_per_m2": 2.83, "asymmetry": 0.54}, "C5": {"Vzz_1e21_V_per_m2": 1.18, "asymmetry": 0.44}, "C6": {"Vzz_1e21_V_per_m2": 3.39, "asymmetry": 0.25}, "C7": {"Vzz_1e21_V_per_m2": 4.83, "asymmetry": 0.32}, "C8": {"Vzz_1e21_V_per_m2": 2.28, "asymmetry": 0.8}, "C9": {"Vzz_1e21_V_per_m2": -3.58, "asymmetry": 0.89}, "C10": {"Vzz_1e21_V_per_m2": 4.59, "asymmetry": 0.21}, "C11": {"Vzz_1e21_V_per_m2": 3.49, "asymmetry": 0.14}, "C12": {"Vzz_1e21_V_per_m2": 2.0, "asymmetry": 0.87}, "C13": {"Vzz_1e21_V_per_m2": 3.11, "asymmetry": 0.01}, "C14": {"Vzz_1e21_V_per_m2": 3.32, "asymmetry": 0.14}, "C15": {"Vzz_1e21_V_per_m2": 3.1, "asymmetry": 0.05}, "C16": {"Vzz_1e21_V_per_m2": 3.53, "asymmetry": 0.06}, "H1": {"Vzz_1e21_V_per_m2": 3.73, "asymmetry": 0.16, "isotope": "2H", "quadrupole_coupling_size_MHz": 0.258, "highest_NQR_line_MHz": 0.204}, "H2": {"Vzz_1e21_V_per_m2": 2.51, "asymmetry": 0.07, "isotope": "2H", "quadrupole_coupling_size_MHz": 0.173, "highest_NQR_line_MHz": 0.133}, "H3": {"Vzz_1e21_V_per_m2": 3.44, "asymmetry": 0.16, "isotope": "2H", "quadrupole_coupling_size_MHz": 0.238, "highest_NQR_line_MHz": 0.188}, "H4": {"Vzz_1e21_V_per_m2": 2.87, "asymmetry": 0.06, "isotope": "2H", "quadrupole_coupling_size_MHz": 0.198, "highest_NQR_line_MHz": 0.152}, "H5": {"Vzz_1e21_V_per_m2": 2.74, "asymmetry": 0.03, "isotope": "2H", "quadrupole_coupling_size_MHz": 0.189, "highest_NQR_line_MHz": 0.143}, "H6": {"Vzz_1e21_V_per_m2": 2.59, "asymmetry": 0.05, "isotope": "2H", "quadrupole_coupling_size_MHz": 0.179, "highest_NQR_line_MHz": 0.137}, "H7": {"Vzz_1e21_V_per_m2": 2.58, "asymmetry": 0.06, "isotope": "2H", "quadrupole_coupling_size_MHz": 0.178, "highest_NQR_line_MHz": 0.136}, "H8": {"Vzz_1e21_V_per_m2": 2.67, "asymmetry": 0.03, "isotope": "2H", "quadrupole_coupling_size_MHz": 0.184, "highest_NQR_line_MHz": 0.14}, "H9": {"Vzz_1e21_V_per_m2": 2.81, "asymmetry": 0.06, "isotope": "2H", "quadrupole_coupling_size_MHz": 0.194, "highest_NQR_line_MHz": 0.148}, "H10": {"Vzz_1e21_V_per_m2": 2.74, "asymmetry": 0.08, "isotope": "2H", "quadrupole_coupling_size_MHz": 0.189, "highest_NQR_line_MHz": 0.146}, "H11": {"Vzz_1e21_V_per_m2": 2.84, "asymmetry": 0.04, "isotope": "2H", "quadrupole_coupling_size_MHz": 0.196, "highest_NQR_line_MHz": 0.149}, "H12": {"Vzz_1e21_V_per_m2": 2.86, "asymmetry": 0.06, "isotope": "2H", "quadrupole_coupling_size_MHz": 0.198, "highest_NQR_line_MHz": 0.151}, "H13": {"Vzz_1e21_V_per_m2": 2.68, "asymmetry": 0.03, "isotope": "2H", "quadrupole_coupling_size_MHz": 0.185, "highest_NQR_line_MHz": 0.141}, "H14": {"Vzz_1e21_V_per_m2": 2.81, "asymmetry": 0.06, "isotope": "2H", "quadrupole_coupling_size_MHz": 0.194, "highest_NQR_line_MHz": 0.148}, "H15": {"Vzz_1e21_V_per_m2": 2.89, "asymmetry": 0.07, "isotope": "2H", "quadrupole_coupling_size_MHz": 0.2, "highest_NQR_line_MHz": 0.153}, "H16": {"Vzz_1e21_V_per_m2": 2.87, "asymmetry": 0.05, "isotope": "2H", "quadrupole_coupling_size_MHz": 0.198, "highest_NQR_line_MHz": 0.151}, "H17": {"Vzz_1e21_V_per_m2": 2.87, "asymmetry": 0.05, "isotope": "2H", "quadrupole_coupling_size_MHz": 0.199, "highest_NQR_line_MHz": 0.151}, "O1": {"Vzz_1e21_V_per_m2": -16.4, "asymmetry": 0.99, "isotope": "17O", "quadrupole_coupling_size_MHz": 10.2, "highest_NQR_line_MHz": 2.7}, "O2": {"Vzz_1e21_V_per_m2": 15.4, "asymmetry": 0.43, "isotope": "17O", "quadrupole_coupling_size_MHz": 9.54, "highest_NQR_line_MHz": 2.77}, "O3": {"Vzz_1e21_V_per_m2": -17.1, "asymmetry": 0.87, "isotope": "17O", "quadrupole_coupling_size_MHz": 10.6, "highest_NQR_line_MHz": 2.86}, "O4": {"Vzz_1e21_V_per_m2": -14.3, "asymmetry": 0.19, "isotope": "17O", "quadrupole_coupling_size_MHz": 8.85, "highest_NQR_line_MHz": 2.64}, "O5": {"Vzz_1e21_V_per_m2": -15.2, "asymmetry": 0.04, "isotope": "17O", "quadrupole_coupling_size_MHz": 9.42, "highest_NQR_line_MHz": 2.83}, "O6": {"Vzz_1e21_V_per_m2": 16.1, "asymmetry": 0.33, "isotope": "17O", "quadrupole_coupling_size_MHz": 9.96, "highest_NQR_line_MHz": 2.93}, "Cl": {"Vzz_1e21_V_per_m2": 35.2, "asymmetry": 0.03, "Vzz_axis": "towards a neighbouring C", "isotope": "35Cl", "quadrupole_coupling_size_MHz": 69.5, "highest_NQR_line_MHz": 34.8}}}, "structure": {"cell": {"a": 24.574, "b": 5.227, "c": 13.004, "beta": 116.92}, "sites": [["C", "4c", 0.0128, 0, 0.2172], ["C", "4c", 0.0445, 0.1509, 0.3288], ["C", "4c", 0.0701, 0.1157, 0.9613], ["C", "4c", 0.0555, 0.832, 0.1955], ["C", "4c", 0.0968, 0.3226, 0.049], ["C", "4c", 0.0827, 0.9635, 0.4258], ["C", "4c", 0.1082, 0.0907, 0.544], ["C", "4c", 0.1093, 0.7579, 0.2788], ["C", "4c", 0.1265, 0.7644, 0.6842], ["C", "4c", 0.1324, 0.8419, 0.4006], ["C", "4c", 0.1518, 0.3929, 0.8146], ["C", "4c", 0.1707, 0.5688, 0.7563], ["C", "4c", 0.1915, 0.2027, 0.8813], ["C", "4c", 0.2291, 0.5514, 0.7638], ["C", "4c", 0.2315, 0.8607, 0.1695], ["C", "4c", 0.25, 0.1878, 0.8898], ["H", "4c", -0.0138, 0.445, 0.624], ["H", "4c", 0.0239, 0.8857, 0.7805], ["H", "4c", 0.0048, 0.8182, 0.4079], ["H", "4c", 0.0402, 0.7646, 0.1078], ["H", "4c", 0.0687, 0.343, 0.0939], ["H", "4c", 0.0712, 0.1433, 0.5643], ["H", "4c", 0.0751, 0.2926, 0.3201], ["H", "4c", 0.0961, 0.5051, 1.0077], ["H", "4c", 0.1056, 0.4057, 0.8045], ["H", "4c", 0.1359, 0.2577, 0.5497], ["H", "4c", 0.1431, 0.271, 0.1106], ["H", "4c", 0.139, 0.6319, 0.2605], ["H", "4c", 0.154, 0.6853, 0.461], ["H", "4c", 0.177, 0.0644, 0.926], ["H", "4c", 0.1858, 0.8487, 0.1618], ["H", "4c", 0.219, 0.5402, 0.0573], ["H", "4c", 0.2432, 0.6868, 0.7175], ["O", "4c", -0.0003, 0.2713, 0.3513], ["O", "4c", 0.0154, 0.1843, 0.8755], ["O", "4c", 0.0457, 0.7534, 0.4267], ["O", "4c", 0.0757, 0.788, 0.6772], ["O", "4c", 0.0933, 0.9091, 0.9648], ["O", "4c", 0.1487, 0.9115, 0.6274], ["Cl", "4c", 0.1949, 0.0692, 0.4329]], "relaxed_in": "r²SCAN+rVV10", "starting_structure": "a measured one from the Crystallography Open Database"}, "ground_state": {"method": "r²SCAN+rVV10", "program": "dft", "energy_above_hull_meV_per_atom": 221, "magnetic_order": "none"}, "notes_on_the_results": {"notes": ["Among the atoms of Cl, Vzz lies along 2 different directions.", "By Löwdin's projections, Cl's p orbital along the axis of Vzz holds 1.30 electrons, and the two across it 1.96 each on average. These counts move charge from anions to cations, so they compare only between sites with like neighbours, and to about 0.03 electron. In our tests such counts followed large changes of a gradient, but not always those of about 10%.", "Where the asymmetry is near 1, Vzz's sign and axis say little.", "The remaining notes are on the crystal's structure and ground state.", "Its volume ends 7% smaller than in the measured structure from which it began. The calculation leaves out thermal and zero-point expansion."]}, "run_times": {"this_property": ["r²SCAN+rVV10 single point with electric field gradients (80 atoms, 60 k-points): 55 s on 16 vCPUs (Intel Xeon).", "r²SCAN+rVV10 single point (80 atoms, 60 k-points): 54 s on 16 vCPUs (AMD EPYC).", "Together these used 29 vCPU-minutes."]}}